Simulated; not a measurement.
{"formula": "Sc8NiAu2", "space_group": "C2/m", "property": "electric field gradients and quadrupole couplings", "method": {"name": "r²SCAN", "program": "our DFT code", "known_error": "These runs use our DFT code's usual PAW data, as the ground state did."}, "notes": ["The gradients are for atoms at rest. Vzz is the tensor's principal value of largest size. A coupling is the size of eQVzz/h, for the isotope's tabulated quadrupole moment Q (Stone, IAEA, INDC(NDS)-0833, 2021). A site's number counts its element's sites in the structure's order.", "Spin–orbit coupling is left out, which can move the gradients at and beside Au. In our tests it moved some heavy elements' by next to nothing, and Bi's in Bi₂Se₃ by over half.", "The gradients are those of the magnetic state, whose order, uneven filling of the orbitals or slight distortion can give a site a gradient or an asymmetry that the structure's symmetry forbids. Where it makes a site's atoms differ, the largest is given. An NQR line leaves out the hyperfine field of that order, which would split it.", "The remaining notes are on the crystal's structure and ground state.", "r²SCAN can give a metal moments that are too large, or that the real one lacks, and can choose the wrong order."], "caution": "Some of these results are doubtful; see the notes after them.", "structure": {"cell": {"a": 16.003, "b": 4.784, "c": 6.355, "beta": 108.24}, "sites": [["Sc", "4i", 0.0923, 0, 0.4407], ["Sc", "4i", 0.1595, 0, 0.9612], ["Sc", "4i", 0.3006, 0, 0.7033], ["Sc", "4i", 0.4747, 0, 0.2143], ["Ni", "2a", 0, 0, 0], ["Au", "4i", 0.3162, 0, 0.2926]], "relaxed_in": "r²SCAN", "starting_structure": "a guess, made by putting other elements into a known structure and scaling its cell"}, "values": {"sites": {"Sc1": {"Vzz_1e21_V_per_m2": -2.06, "asymmetry": 0.75, "isotope": "45Sc", "quadrupole_coupling_size_MHz": 11.0, "highest_NQR_line_MHz": 2.21}, "Sc2": {"Vzz_1e21_V_per_m2": -1.8, "asymmetry": 0.46, "isotope": "45Sc", "quadrupole_coupling_size_MHz": 9.58, "highest_NQR_line_MHz": 2.01}, "Sc3": {"Vzz_1e21_V_per_m2": -1.59, "asymmetry": 0.06, "isotope": "45Sc", "quadrupole_coupling_size_MHz": 8.47, "highest_NQR_line_MHz": 1.81}, "Sc4": {"Vzz_1e21_V_per_m2": 2.44, "asymmetry": 0.45, "isotope": "45Sc", "quadrupole_coupling_size_MHz": 13.0, "highest_NQR_line_MHz": 2.72}, "Ni": {"Vzz_1e21_V_per_m2": 2.56, "asymmetry": 0.64, "isotope": "61Ni", "quadrupole_coupling_size_MHz": 10.0, "highest_NQR_line_MHz": 5.34}, "Au": {"Vzz_1e21_V_per_m2": -19.6, "asymmetry": 0.49, "Vzz_axis": "along b", "isotope": "197Au", "quadrupole_coupling_size_MHz": 260, "highest_NQR_line_MHz": 135}}}, "ground_state": {"method": "r²SCAN", "program": "our DFT code", "energy_above_hull_meV_per_atom": 28, "magnetic_order": "ferromagnetic", "kind_of_order_is_decided_in_this_method": false}, "notes_on_the_results": {"notes": ["By Löwdin's projections in our DFT code, Au's d orbitals hold 9.48 electrons, and dxy + dx²−y² − (dxz + dyz)/2 − dz² is +0.01, with z along the axis of Vzz. These counts move charge from anions to cations, so they compare only between sites with like neighbours, and to about 0.03 electron. A positive imbalance makes Vzz more positive, but uneven p orbitals, which aren't counted, often outweigh it.", "The gradient at Au is less sure than the known error says. Those of linear gold(I) were 11 to 38% too small, and those of square-planar gold(III) up to 1.9 mm/s off, most of all where the measured one is near zero.", "The gradient at Ni is less sure than the known error says. In our repeats of gradients over 0.3 × 10²¹ V/m² that passed our other checks, our DFT code's and VASP's sizes differed by over a quarter at 17 of 48 sites of Ni, against 4% of the sites of most other elements.", "At Sc1, Sc2, Sc3, Sc4 and Ni, a coarser mesh of k-points may change the gradient by up to a quarter, or by 0.04 × 10²¹ V/m² where it is small.", "The remaining notes are on the crystal's structure and ground state.", "The magnetic order is undecided, since the lowest states are too close to rank with confidence."]}, "run_times": {"this_property": ["Our DFT code, r²SCAN single point with electric field gradients (11 atoms, 972 k-points, spin-polarised): 5.4 min on 16 vCPUs (Intel Xeon).", "Our DFT code, r²SCAN single point with electric field gradients on a coarser k-mesh as a check (11 atoms, 432 k-points, spin-polarised): 77 s on 16 vCPUs (Intel Xeon).", "Our DFT code, r²SCAN single point (11 atoms, 432 k-points, spin-polarised): 2.5 min on 16 vCPUs (Intel Xeon).", "Together these used 2.5 vCPU-hours."]}}